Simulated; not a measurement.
{"formula": "TiTaGe2As2", "space_group": "P4mm", "property": "relaxed structure and formation energy", "method": {"name": "r²SCAN", "program": "dft", "known_error": "On compounds other than oxides and halides in our tests, it missed measured formation enthalpies by 0.06 eV per atom and volumes by 1.6% on average. Its competing phases and elements may have used any of our builds. Put on one zero, their energies agreed within 0.13 meV per atom in nine of ten, but about one magnetic run in fifty ended in another state."}, "notes": ["A learned potential took the relaxation's first steps, and DFT finished it. No distortion of lower symmetry was looked for, except any that an order of spins or orbitals brings, so the crystal may be unstable against one.", "The values with spin–orbit coupling rest on a further run, with no atom moved. All the others leave it out.", "The hull is built from a list of measured and predicted phases of these elements, in the same method. Most of those were relaxed by a learned potential and then loosely by DFT, which in a few left the potential's cell as it was.", "In our tests the cohesive energies of 22 transition metals missed by 0.4 eV per atom on average, and a compound carries its elements' errors in proportion.", "The states at the Fermi level are averaged over about 0.1 eV.", "A label such as As1 counts that element's sites, in the structure's order.", "Our list of phases has no other structure of this formula, so none was compared."], "values": {"formation_energy_eV_per_atom": -0.504, "energy_above_hull_meV_per_atom": 62, "cohesive_energy_eV_per_atom": 4.86, "band_gap_eV": 0.0, "states_at_fermi_level_per_eV_per_atom": 0.22, "unenhanced_sommerfeld_coefficient_mJ_per_K2_per_mol_of_atoms": 0.53, "density_g_per_cm3": 8.67, "volume_Å3_per_atom": 16.72, "magnetic_order": "none", "formation_energy_with_spin_orbit_eV_per_atom": -0.502, "band_gap_with_spin_orbit_eV": 0.0, "states_at_fermi_level_with_spin_orbit_per_eV_per_atom": 0.23, "dimensions_of_bonding": 3, "is_polar": true, "nearest_neighbours_Å": {"Ge–Ge": 2.52, "Ti–As": 2.69, "Ta–As": 2.72}, "neighbours": {"Ti": "5 As at 2.69 Å and 4 Ge at 2.74 Å", "Ta": "5 As (4 at 2.72 and 1 at 2.76 Å), 4 Ge at 2.76 Å and 4 Ta at 3.56 Å", "Ge": "4 Ge at 2.52 Å, 2 Ti at 2.74 Å and 2 Ta at 2.76 Å", "As1": "1 Ti at 2.69 Å, 4 Ta at 2.72 Å and 4 As at 3.06 Å", "As2": "4 Ti at 2.69 Å, 1 Ta at 2.76 Å and 4 As at 3.06 Å"}, "shortest_distances_of_other_pairs_Å": {"Ti–Ti": 3.56}, "lowest_mixture_of_other_formulas": [{"formula": "TaAs", "space_group": "I4_1md", "share_of_atoms": 0.333, "formation_energy_eV_per_atom": -0.636, "structure_is_from": "the Materials Project"}, {"formula": "TiAs", "space_group": "P6_3/mmc", "share_of_atoms": 0.333, "formation_energy_eV_per_atom": -1.06, "structure_is_from": "the Materials Project"}, {"formula": "Ge", "share_of_atoms": 0.333}], "energy_above_that_mixture_meV_per_atom": 62}, "structure": {"cell": {"a": 3.562, "c": 7.905}, "sites": [["Ti", "1a", 0, 0, 0], ["Ta", "1b", 0.5, 0.5, 0.4701], ["Ge", "2c", 0.5, 0, 0.7363], ["As", "1a", 0, 0, 0.3397], ["As", "1b", 0.5, 0.5, 0.1207]], "relaxed_in": "r²SCAN", "before_relaxation": {"source": "a calculated one from the Open Quantum Materials Database", "space_group": "P4mm", "cell": {"a": 3.583, "c": 7.937}, "sites": [["Ti", "1a", 0, 0, 0], ["Ta", "1b", 0.5, 0.5, 0.4711], ["Ge", "2c", 0.5, 0, 0.7382], ["As", "1a", 0, 0, 0.3398], ["As", "1b", 0.5, 0.5, 0.1198]]}}, "notes_on_the_results": {"notes": ["Through its 5 As, Ti shares edges with 4 Ti and 4 Ta, and corners with 4 Ti (Ti–As–Ti 139°). Through its 5 As, Ta shares edges with 4 Ti and 4 Ta, and corners with 4 Ta (Ta–As–Ta 135°). That count leaves out Ge.", "The formation energy is relative to ω-Ti (lower in r²SCAN than its usual form), bcc Ta, diamond Ge and black As (not its usual form).", "No lower state came from starting with parallel or opposed spins."]}, "run_times": {"relaxation_and_ground_state": ["The learned potential PET-MAD, first guess at the structure, which DFT may not use (6 atoms): 11 s on 4 vCPUs (AMD EPYC).", "r²SCAN single point, 13 runs: from 7 s (6 atoms, 300 k-points, light settings) to 37 s (12 atoms, 192 k-points, spin-polarised, light settings) on 4 vCPUs (AMD EPYC), summing to 3.4 min.", "r²SCAN relaxation (6 atoms, 384 k-points, 6 steps): 13 s on 4 vCPUs (AMD EPYC).", "r²SCAN relaxation (6 atoms, 968 k-points, 5 steps): 12 s on 16 vCPUs (AMD EPYC).", "r²SCAN single point with band energies (6 atoms, 432 k-points, bands at 205 k-points): 20 s on 4 vCPUs (AMD EPYC).", "r²SCAN single point with density of states (6 atoms, 216 k-points, 1,728-point k-mesh for the density of states): 19 s on 4 vCPUs (AMD EPYC).", "r²SCAN+SOC single point with density of states (6 atoms, 216 k-points, 1,728-point k-mesh for the density of states): 16 s on 16 vCPUs (AMD EPYC).", "Together these used 25 vCPU-minutes."]}}